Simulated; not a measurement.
{"formula": "NiAl14", "space_group": "P4_2/mnm", "property": "relaxed structure and formation energy", "method": {"name": "r²SCAN", "program": "dft", "known_error": "On alloys and other crystals with few anions or none in our tests, it missed measured formation enthalpies by 0.05 eV per atom and volumes by 1.5% on average. Its competing phases and elements may have used any of our builds. Put on one zero, their energies agreed within 0.13 meV per atom in nine of ten, but about one magnetic run in fifty ended in another state."}, "notes": ["A learned potential took the relaxation's first steps, and DFT finished it. No distortion of lower symmetry was looked for, except any that an order of spins or orbitals brings, so the crystal may be unstable against one.", "The hull is built from a list of measured and predicted phases of these elements, in the same method. Most of those were relaxed by a learned potential and then loosely by DFT, which in a few left the potential's cell as it was.", "In our tests the cohesive energies of 22 transition metals missed by 0.4 eV per atom on average, and a compound carries its elements' errors in proportion.", "The states at the Fermi level are averaged over about 0.1 eV.", "A label such as Al1 counts that element's sites, in the structure's order.", "The formation energy is relative to ferromagnetic fcc Ni and fcc Al.", "Our list of phases has no other structure of this formula, so none was compared."], "values": {"formation_energy_eV_per_atom": -0.003, "energy_above_hull_meV_per_atom": 107, "cohesive_energy_eV_per_atom": 3.67, "band_gap_eV": 0.0, "states_at_fermi_level_per_eV_per_atom": 0.4, "unenhanced_sommerfeld_coefficient_mJ_per_K2_per_mol_of_atoms": 0.93, "density_g_per_cm3": 3.1, "volume_Å3_per_atom": 15.58, "magnetic_order": "none", "dimensions_of_bonding": 3, "is_polar": false, "nearest_neighbours_Å": {"Al–Al": 2.52, "Ni–Al": 2.54}, "neighbours": {"Ni": "12 Al (4 at 2.54, 4 at 2.70 and 4 at 2.85 Å) [icosahedron]", "Al1": "11 Al at 2.62 to 3.00 Å and 2 Ni at 2.85 Å", "Al2": "1 Ni at 2.54 Å and 11 Al at 2.60 to 2.97 Å [icosahedron]", "Al3": "14 Al at 2.66 to 3.16 Å", "Al4": "12 Al at 2.52 to 3.07 Å and 1 Ni at 2.70 Å"}, "lowest_mixture_of_other_formulas": [{"formula": "Al", "share_of_atoms": 0.733}, {"formula": "NiAl3", "space_group": "Pnma", "share_of_atoms": 0.267, "formation_energy_eV_per_atom": -0.412, "structure_is_from": "the Materials Project"}], "energy_above_that_mixture_meV_per_atom": 107}, "structure": {"cell": {"a": 9.61, "c": 5.059}, "sites": [["Ni", "2a", 0, 0, 0], ["Al", "4f", 0.4036, 0.4036, 0], ["Al", "8i", 0.0652, 0.7437, 0], ["Al", "8i", 0.132, 0.4569, 0], ["Al", "8j", 0.1753, 0.1753, 0.251]], "relaxed_in": "r²SCAN", "before_relaxation": {"source": "a calculated one from the Open Quantum Materials Database", "space_group": "P4_2/mnm", "cell": {"a": 9.691, "c": 5.139}, "sites": [["Ni", "2a", 0, 0, 0], ["Al", "4f", 0.4038, 0.4038, 0], ["Al", "8i", 0.0652, 0.743, 0], ["Al", "8i", 0.1327, 0.4565, 0], ["Al", "8j", 0.176, 0.176, 0.2511]]}}, "notes_on_the_results": {"notes": ["No moments survive from a start with parallel spins."]}, "run_times": {"relaxation_and_ground_state": ["The learned potential PET-OMat, first guess at the structure, which DFT may not use (30 atoms): 9 s on 4 vCPUs (AMD EPYC).", "r²SCAN single point, 2 runs (30 atoms): 16 s (72 k-points, light settings) and 29 s (24 k-points, spin-polarised) on 4 vCPUs (Intel Xeon).", "r²SCAN single point, 2 runs (30 atoms): 11 s (72 k-points, spin-polarised, light settings) and 17 s (180 k-points) on 16 vCPUs (Intel Xeon).", "r²SCAN relaxation, 2 runs (30 atoms): 19 s (180 k-points, 5 steps) and 21 s (80 k-points, 7 steps) on 16 vCPUs (Intel Xeon).", "r²SCAN single point with band energies (30 atoms, 90 k-points, bands at 72 k-points): 20 s on 16 vCPUs (Intel Xeon).", "Together these used 27 vCPU-minutes."]}}